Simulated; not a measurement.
{"material": "amorphous SiO₂/largely crystalline HfO₂ with an oxide layer of 50% Ce and 50% Ti", "family": "dipole layers between amorphous silica and largely crystalline hafnia", "design": {"dopant": "Ti", "codopant": "Ce", "share": 50}, "added_cations_1e14_per_cm2": {"Ce": 3.63, "Ti": 3.63}, "method": "Learned potentials made this structure. NEP89 quenched the two films, and PET-MAD relaxed them, and then, with every mass set to 25 u, melted the middle of the stack at 5000 K, held it at 3200 K for 4.5 ps, cooled it to 1400 K in 9 ps and then to 100 K, and relaxed it. r²SCAN at 500 eV (PAW, Γ point, dipole correction) then relaxed it for up to 12 steps, towards 0.12 eV/Å. Atoms tagged 0 stayed where the potentials put them, and those tagged 2 moved as one body. The undoped stacks' and crystalline oxides' values were calculated beforehand in the DFT code, with the same PAW files. A threshold shift is the vacuum step of a blank, which is the same stack with a layer of HfO₂, less this stack's.", "check_against_measurements": "This method missed its check: for six elements, differences between mean shifts were 0.32 V off, where 0.25 was allowed and predicting no change gives 0.44. That supports a large change's direction, and not its size. The other quantities are unchecked. No measured shift was compared for Ce. Measured with Ti alone, in other stacks: about +0.25 V for 1 nm of its oxide (Maeng et al., Applied Physics Letters 96, 082905, 2010).", "limits": "There is no silicon channel, gate metal or fixed charge, and the layer was put at the interface by hand. The potentials have no explicit long-range electrostatics. PET-MAD's energies favour large dipoles more than r²SCAN's do, so it probably exaggerates differences between layers. The slab's free faces can set its gap. The melt's height is fixed by an assumed volume for each oxide, which the added thickness mostly repeats.", "note": "This is one small glass. Its step scatters from glass to glass by 0.6 to 1.2 V, depending on the layer, so only the mean of many is a prediction. A state's shares are as the DFT code divides it among the atoms, and another division would give other shares.", "zero_of_the_shifts": "The blank only adds HfO₂ to HfO₂, which should shift nothing, yet its vacuum step lies 0.26 ± 0.05 V from that of the stack with no layer, for an unknown cause. So the zero of these shifts is unsure by about that much, and those from the blank were mostly more negative than the measured ones.", "threshold_shift_of_all_cells_V": {"mean": -0.348, "standard_error": 0.055, "cells": 124, "mean_from_the_stack_with_no_layer": -0.085}, "r2SCAN": {"vacuum_step_hafnia_less_silica_eV": -0.088, "slab_gap_eV": 0.877, "highest_filled_state_shares": {"O": 0.95, "Si": 0.0, "Hf": 0.05, "Ce": 0.0, "Ti": 0.0}, "lowest_empty_state_shares": {"O": 0.04, "Si": 0.0, "Hf": 0.0, "Ce": 0.96, "Ti": 0.0}, "threshold_shift_V": -1.839, "largest_force_left_eV_per_angstrom": 0.479, "dopants": {"Ce": {"effective_coordination_number": 3.99, "oxygen_bond_angstrom": 2.157, "share_of_its_oxygens_on_Si": 0.65, "share_of_its_oxygens_on_Hf": 0.24}, "Ti": {"effective_coordination_number": 3.79, "oxygen_bond_angstrom": 1.812, "share_of_its_oxygens_on_Si": 0.43, "share_of_its_oxygens_on_Hf": 0.21}}, "Si_O_Si_bridges": 40, "oxygens_on_one_Si": 16, "O_O_bonds": 0}, "structure_from_the_learned_potentials": {"cell_angstrom": [10.5, 10.5, 29.0], "elements": "O O O O Si O O Si Si Si O O Si O O O O Si Si O O O O O Si Si O Si O O O O O Si Si Si O Si Si Si Si O O O O O O Si O O O O O O O O O O Si Si Si O O Si O O Si O O O Si O O O O O Hf O O Hf O O O O Hf O O O O O O O Hf O Hf O Hf O O Hf O O Hf Hf Hf Hf O Hf Hf O O Hf O O Hf O O O O O O Hf Hf O Hf O O O O O Hf Hf Hf O O Hf O Hf O O Hf O O O O Ce O Ti O O O O O Ti Ti O O O O O O O Ce O Ce Ti O Ce", "tags": "101101000001100010010001011001010111111110001101100101011110111010010001211112222122122111112211122211121112211212122121211121121212222212211222111111111111111111111111", "positions_angstrom": [[2.536, 6.737, 10.066], [8.428, 9.501, 7.3], [1.592, 2.67, 9.203], [4.457, 2.784, 9.742], [6.46, 1.243, 5.823], [9.952, 6.954, 13.055], [7.334, 5.438, 5.54], [0.918, 10.482, 6.338], [5.293, 10.36, 8.068], [8.407, 6.592, 5.999], [3.147, 2.494, 5.906], [1.058, 5.155, 12.933], [3.234, 5.335, 15.351], [2.041, 4.934, 5.877], [6.105, 4.55, 7.79], [6.341, 0.931, 7.416], [5.395, 10.42, 9.684], [0.314, 2.493, 8.15], [7.405, 8.448, 7.995], [1.572, 10.026, 10.044], [0.814, 1.424, 7.06], [8.409, 8.034, 5.168], [5.873, 8.886, 7.607], [4.805, 5.347, 9.879], [0.693, 5.272, 6.744], [5.95, 9.001, 10.378], [6.203, 9.357, 11.917], [3.574, 0.929, 5.952], [9.287, 2.164, 8.543], [7.164, 6.599, 12.098], [3.861, 0.274, 7.427], [0.026, 1.458, 10.991], [2.281, 0.068, 5.44], [0.434, 9.412, 9.088], [8.609, 0.749, 14.991], [2.264, 4.068, 12.95], [1.613, 5.581, 15.535], [1.039, 6.582, 9.535], [9.247, 1.218, 9.965], [10.266, 5.62, 12.11], [1.382, 0.552, 11.295], [7.872, 6.982, 7.491], [10.147, 10.115, 5.389], [5.003, 0.852, 5.153], [3.452, 4.694, 13.84], [0.139, 7.921, 9.573], [0.218, 3.897, 7.409], [7.434, 5.051, 12.494], [2.788, 1.397, 11.161], [9.927, 5.966, 5.973], [1.153, 6.205, 7.972], [4.146, 6.751, 12.15], [7.592, 0.254, 5.163], [1.811, 0.755, 15.552], [3.555, 4.084, 7.917], [7.849, 1.337, 10.708], [1.657, 2.771, 13.675], [6.532, 3.882, 11.796], [2.82, 2.741, 10.27], [6.264, 4.364, 6.158], [4.071, 6.632, 10.561], [9.578, 10.226, 9.416], [1.497, 8.328, 14.731], [4.898, 4.13, 8.831], [7.038, 8.202, 14.325], [6.743, 2.852, 5.709], [3.355, 4.049, 6.291], [8.992, 4.647, 12.144], [0.94, 9.397, 7.542], [4.732, 4.597, 5.603], [8.635, 9.6, 5.69], [7.359, 8.565, 9.631], [4.499, 9.506, 22.031], [5.904, 0.934, 19.53], [9.642, 0.887, 16.243], [3.03, 9.393, 18.209], [9.65, 4.315, 18.426], [7.268, 0.759, 23.791], [1.97, 9.504, 21.825], [0.728, 2.506, 23.413], [7.267, 7.762, 23.803], [3.669, 4.186, 16.389], [7.267, 4.255, 23.797], [4.824, 4.26, 23.84], [4.264, 0.528, 18.384], [4.824, 7.754, 23.842], [4.503, 2.508, 22.026], [8.348, 7.745, 20.088], [8.385, 0.66, 20.17], [8.375, 4.297, 20.189], [3.13, 4.342, 20.143], [3.016, 6.125, 18.254], [5.972, 2.507, 23.42], [9.746, 9.505, 22.034], [4.216, 4.446, 18.321], [8.309, 5.954, 18.187], [7.182, 2.484, 19.767], [4.826, 0.758, 23.842], [7.219, 6.015, 21.842], [5.971, 9.506, 23.423], [0.595, 4.172, 19.923], [0.313, 5.978, 18.201], [9.585, 0.592, 18.329], [0.722, 6.007, 23.416], [1.839, 2.513, 19.678], [1.649, 9.495, 19.686], [9.852, 7.429, 16.176], [3.384, 7.756, 22.311], [5.967, 6.007, 23.423], [0.68, 2.709, 17.844], [7.093, 0.44, 15.484], [8.632, 7.758, 22.324], [4.495, 1.007, 16.455], [7.217, 9.508, 21.838], [6.969, 5.974, 19.648], [4.501, 6.008, 22.023], [10.08, 4.26, 23.844], [0.596, 0.849, 19.724], [2.021, 7.76, 23.789], [5.542, 9.36, 18.188], [9.748, 6.01, 22.03], [1.653, 6.006, 19.734], [6.99, 9.456, 19.663], [3.092, 0.664, 20.177], [3.387, 4.258, 22.308], [3.443, 2.475, 18.424], [5.916, 4.008, 19.441], [1.974, 2.509, 21.825], [3.096, 7.77, 20.224], [2.021, 4.253, 23.782], [4.372, 7.733, 18.632], [3.389, 0.757, 22.308], [8.635, 4.258, 22.323], [10.081, 0.758, 23.842], [9.75, 2.51, 22.03], [0.726, 9.504, 23.415], [0.551, 7.754, 19.93], [8.638, 0.758, 22.32], [2.021, 0.754, 23.779], [5.831, 7.718, 20.061], [9.653, 7.708, 18.325], [1.971, 6.013, 21.829], [10.078, 7.755, 23.847], [7.223, 2.512, 21.836], [8.626, 2.31, 14.395], [8.243, 8.506, 12.791], [0.306, 9.44, 18.112], [2.158, 9.969, 14.327], [2.705, 3.924, 11.366], [9.491, 4.166, 16.26], [4.106, 6.7, 15.415], [5.52, 6.092, 18.16], [0.184, 5.648, 10.536], [5.72, 1.617, 15.392], [0.435, 6.918, 14.936], [3.893, 9.633, 14.053], [8.314, 9.482, 18.157], [4.817, 7.949, 9.981], [9.023, 10.221, 13.82], [8.526, 2.472, 18.302], [1.339, 10.344, 12.713], [5.372, 1.811, 13.556], [5.985, 1.843, 11.651], [6.511, 3.117, 16.155], [5.0, 7.806, 13.8], [7.98, 3.768, 15.327], [7.338, 4.964, 14.13], [0.836, 2.591, 15.703]]}, "structure_after_r2SCAN": {"cell_angstrom": [10.5, 10.5, 29.0], "elements": "O O O O Si O O Si Si Si O O Si O O O O Si Si O O O O O Si Si O Si O O O O O Si Si Si O Si Si Si Si O O O O O O Si O O O O O O O O O O Si Si Si O O Si O O Si O O O Si O O O O O Hf O O Hf O O O O Hf O O O O O O O Hf O Hf O Hf O O Hf O O Hf Hf Hf Hf O Hf Hf O O Hf O O Hf O O O O O O Hf Hf O Hf O O O O O Hf Hf Hf O O Hf O Hf O O Hf O O O O Ce O Ti O O O O O Ti Ti O O O O O O O Ce O Ce Ti O Ce", "tags": "101101000001100010010001011001010111111110001101100101011110111010010001211112222122122111112211122211121112211212122121211121121212222212211222111111111111111111111111", "positions_angstrom": [[2.564, 6.81, 9.958], [8.428, 9.501, 7.3], [1.579, 2.669, 9.229], [4.428, 2.785, 9.75], [6.46, 1.243, 5.823], [9.674, 6.634, 12.927], [7.334, 5.438, 5.54], [0.918, 10.482, 6.338], [5.293, 10.36, 8.068], [8.407, 6.592, 5.999], [3.147, 2.494, 5.906], [0.744, 4.828, 12.946], [2.799, 4.83, 15.666], [2.041, 4.934, 5.877], [6.105, 4.55, 7.79], [6.341, 0.931, 7.416], [5.411, 10.364, 9.692], [0.314, 2.493, 8.15], [7.405, 8.448, 7.995], [1.6, 10.008, 9.987], [0.814, 1.424, 7.06], [8.409, 8.034, 5.168], [5.873, 8.886, 7.607], [4.818, 5.351, 9.861], [0.693, 5.272, 6.744], [6.043, 8.973, 10.425], [6.411, 9.406, 11.911], [3.574, 0.929, 5.952], [9.287, 2.164, 8.543], [6.86, 6.246, 12.217], [3.861, 0.274, 7.427], [0.032, 1.389, 11.017], [2.281, 0.068, 5.44], [0.43, 9.391, 9.08], [8.64, 0.156, 14.755], [2.124, 3.928, 13.001], [1.194, 4.987, 15.597], [1.049, 6.589, 9.516], [9.261, 1.195, 9.957], [10.095, 5.392, 11.936], [1.391, 0.468, 11.282], [7.872, 6.982, 7.491], [10.147, 10.115, 5.389], [5.003, 0.852, 5.153], [3.166, 4.736, 14.001], [0.125, 7.903, 9.577], [0.218, 3.897, 7.409], [7.336, 4.706, 12.425], [2.782, 1.348, 11.169], [9.927, 5.966, 5.973], [1.153, 6.205, 7.972], [3.891, 6.47, 12.139], [7.592, 0.254, 5.163], [1.851, 0.075, 15.476], [3.555, 4.084, 7.917], [7.84, 1.334, 10.653], [1.705, 2.545, 13.682], [6.329, 3.573, 11.857], [2.806, 2.712, 10.303], [6.264, 4.364, 6.158], [4.04, 6.587, 10.566], [9.587, 10.223, 9.375], [1.332, 7.688, 14.581], [4.898, 4.13, 8.831], [6.395, 7.509, 14.67], [6.743, 2.852, 5.709], [3.355, 4.049, 6.291], [8.808, 4.442, 11.719], [0.94, 9.397, 7.542], [4.732, 4.597, 5.603], [8.635, 9.6, 5.69], [7.384, 8.51, 9.614], [4.157, 8.463, 21.796], [5.567, -0.115, 19.3], [9.578, 0.192, 16.06], [2.685, 8.416, 17.933], [9.326, 3.318, 18.275], [6.926, -0.283, 23.556], [1.628, 8.461, 21.59], [0.386, 1.463, 23.178], [6.926, 6.719, 23.568], [3.184, 3.336, 16.182], [6.926, 3.212, 23.562], [4.482, 3.217, 23.604], [3.955, -0.488, 18.126], [4.482, 6.711, 23.607], [4.161, 1.465, 21.791], [8.002, 6.715, 19.832], [8.056, -0.374, 19.924], [8.015, 3.265, 19.959], [2.806, 3.267, 19.927], [2.62, 5.01, 18.035], [5.631, 1.464, 23.185], [9.404, 8.463, 21.799], [3.879, 3.351, 18.19], [7.943, 4.924, 17.927], [6.876, 1.424, 19.543], [4.484, -0.284, 23.607], [6.877, 4.972, 21.607], [5.629, 8.463, 23.188], [0.245, 3.195, 19.79], [-0.062, 5.01, 18.008], [9.257, -0.425, 18.066], [0.381, 4.964, 23.181], [1.503, 1.496, 19.49], [1.334, 8.481, 19.438], [9.433, 6.708, 15.869], [3.043, 6.713, 22.076], [5.625, 4.964, 23.188], [0.434, 1.895, 17.724], [7.118, -0.352, 15.097], [8.29, 6.715, 22.089], [4.578, 0.227, 16.34], [6.876, 8.465, 21.603], [6.619, 4.942, 19.409], [4.16, 4.966, 21.788], [9.738, 3.217, 23.609], [0.26, -0.149, 19.44], [1.679, 6.717, 23.554], [5.192, 8.334, 17.903], [9.406, 4.967, 21.795], [1.281, 5.026, 19.537], [6.626, 8.426, 19.41], [2.77, -0.336, 19.922], [3.046, 3.215, 22.073], [3.016, 1.437, 18.079], [5.565, 2.904, 19.233], [1.632, 1.466, 21.59], [2.753, 6.741, 19.93], [1.679, 3.21, 23.547], [4.013, 6.688, 18.272], [3.048, -0.286, 22.073], [8.294, 3.216, 22.088], [9.739, -0.285, 23.607], [9.408, 1.467, 21.795], [0.384, 8.461, 23.18], [0.192, 6.774, 19.719], [8.296, -0.285, 22.085], [1.679, -0.288, 23.544], [5.489, 6.689, 19.74], [9.288, 6.719, 18.126], [1.63, 4.97, 21.594], [9.737, 6.712, 23.612], [6.881, 1.469, 21.601], [8.441, 1.658, 14.096], [7.808, 7.994, 13.275], [-0.029, 8.419, 17.872], [2.002, 9.358, 14.175], [2.653, 3.871, 11.439], [9.41, 3.246, 16.106], [3.685, 6.144, 16.055], [5.148, 4.979, 17.969], [0.264, 5.558, 10.476], [5.737, 0.87, 15.234], [0.174, 6.321, 14.743], [3.712, 8.922, 13.952], [7.963, 8.493, 17.9], [4.878, 7.918, 10.202], [9.194, 9.614, 13.639], [8.24, 1.464, 18.078], [1.362, 10.117, 12.626], [5.214, 1.283, 13.478], [5.94, 1.508, 11.625], [6.442, 2.402, 15.951], [4.493, 6.925, 14.098], [7.931, 3.091, 15.147], [7.556, 4.496, 14.034], [1.055, 1.997, 15.735]]}, "run_times": ["melt and quench of 2 cells with the learned potential PET-MAD, 64 runs (168 atoms): 2,435 to 5,540 s each on 4 vCPUs (AMD EPYC, Intel Xeon).", "r²SCAN relaxation, 128 runs (168 atoms): 388 to 6,854 s each on 16 vCPUs (AMD EPYC, Intel Xeon).", "HSE06 single point, 3 runs (168 atoms): 588 to 840 s each on 16 vCPUs (AMD EPYC)."]}